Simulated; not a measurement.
{"formula": "La2Pd4Ge3P", "space_group": "P-4m2", "property": "Bader charges", "method": {"name": "r²SCAN, with Bader's analysis of the density", "program": "our DFT code", "known_error": "In our tests on over 100 crystals, our DFT code's and VASP's mean charges of an element differed by 0.01 e in the median, and by about 0.3 e at most, in perchlorates, where our DFT code's match a calculation with all the electrons."}, "notes": ["Sites are numbered by element in the order of the structure's list, and are given only where an element's atoms differ by 0.05 e or more.", "A Bader charge is not an oxidation state: in a salt it's usually smaller, and in an alloy it also counts how the atoms share the space.", "Our own script averages the atoms' charges, and gives any maximum of the density on a bond between two like atoms of a non-metal or metalloid to those atoms.", "Electrons between the atoms, as in an electride, count as an atom's unless the density has a maximum there."], "values": {"mean_charges_e": {"La": 1.62, "Pd": -0.63, "Ge": -0.06, "P": -0.53}, "charges_of_unlike_sites_e": {"Ge1": 0.03, "Ge2": -0.11}, "mean_basin_volumes_Å3": {"La": 21.5, "Pd": 19.5, "Ge": 17.7, "P": 18.0}}, "structure": {"cell": {"a": 4.412, "c": 9.864}, "sites": [["La", "2g", 0, 0.5, 0.2584], ["Pd", "1a", 0, 0, 0], ["Pd", "1b", 0.5, 0.5, 0], ["Pd", "2g", 0, 0.5, 0.6151], ["Ge", "1c", 0.5, 0.5, 0.5], ["Ge", "2g", 0, 0.5, 0.8708], ["P", "1d", 0, 0, 0.5]], "relaxed_in": "r²SCAN", "starting_structure": "a calculated one from the Alexandria database"}, "ground_state": {"method": "r²SCAN", "program": "our DFT code", "energy_above_hull_meV_per_atom": 53, "magnetic_order": "none"}, "run_times": {"this_property": ["Our DFT code, r²SCAN single point with Bader charges (10 atoms, 486 k-points): 46 s on 4 vCPUs (AMD EPYC)."]}}